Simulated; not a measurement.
{"formula": "RuP4", "space_group": "P-1", "property": "relaxed structure and ground state", "method": {"name": "RPBE", "program": "dft", "in_general": "The crystal is relaxed with density functional theory in a plane-wave PAW code, using RPBE, a GGA functional, with spin. DFT starts from a learned potential's guess (PET-MAD or PET-OMat) where that lies near the starting structure, and from the starting structure too where the guess goes far. A few collinear magnetic orders are tried wherever a moment survives, and the relaxation keeps the starting symmetry unless such an order lowers it. All this is at 0 K, for perfectly ordered crystals, without zero-point energy, spin–orbit coupling, a Hubbard U or long-range dispersion forces."}, "structure": {"cell": {"a": 4.77, "b": 7.241, "c": 7.618, "alpha": 111.19, "beta": 90.37, "gamma": 100.43}, "sites": [["Ru", "1a", 0, 0, 0], ["Ru", "2i", 0.0585, 0.6266, 0.3289], ["P", "2i", 0.1777, 0.1619, 0.7856], ["P", "2i", 0.205, 0.704, 0.8753], ["P", "2i", 0.272, 0.428, 0.4514], ["P", "2i", 0.3409, 0.9137, 0.5626], ["P", "2i", 0.391, 0.1694, 0.2314], ["P", "2i", 0.401, 0.632, 0.0994]], "relaxed_in": "RPBE", "starting_structure": "a measured one from the Crystallography Open Database", "before_relaxation": {"space_group": "P-1", "cell": {"a": 4.713, "b": 7.145, "c": 7.519, "alpha": 111.08, "beta": 90.35, "gamma": 100.48}, "sites": [["Ru", "1a", 0, 0, 0], ["Ru", "2i", 0.0583, 0.6206, 0.3286], ["P", "2i", 0.178, 0.1622, 0.7852], ["P", "2i", 0.2048, 0.7039, 0.8751], ["P", "2i", 0.2729, 0.4271, 0.4511], ["P", "2i", 0.3405, 0.9144, 0.563], ["P", "2i", 0.3914, 0.1679, 0.2315], ["P", "2i", 0.4021, 0.6317, 0.099]]}}, "values": {"volume_Å3_per_atom": 16.03, "density_g_per_cm3": 4.66, "formation_energy_eV_per_atom": -0.416, "band_gap_eV": 1.06, "least_direct_gap_eV": 1.26, "magnetic_order": "none"}, "measured": ["Measured at an unlisted temperature: a = 4.713 Å, b = 7.145 Å, c = 7.519 Å, α = 111.08°, β = 90.35° and γ = 100.48° (Braun and Jeitschko, Zeitschrift für anorganische und allgemeine Chemie 445, 157, 1978; COD 1534314). The relaxed volume is 3.9% larger. In the measured cell, the relaxed fractional coordinates put every atom within 0.05 Å of its measured place."], "notes_on_the_results": {"notes": ["Relaxed RuP₄: space group P-1, 15 atoms in the primitive cell, 16.03 Å³ per atom, 4.66 g/cm³", "Neighbours: Ru1 and Ru2 have 6 P at 2.34 to 2.44 Å [RuP₆ octahedron, angles 78 to 100°]. P1, P2 and P3 have 2 P at 2.18 to 2.27 Å and 2 Ru at 2.34 to 2.44 Å. P4, P5 and P6 have 3 P at 2.18 to 2.33 Å and 1 Ru at 2.36 to 2.41 Å. The shortest Ru–Ru distance is 3.68 Å.", "Formation energy: −0.416 eV per atom, from hcp Ru (space group P6_3/mmc) and black P (space group Cmce; measured enthalpies usually start from red P or else from white P, which lies higher).", "Magnetism: no moments survive from a start with parallel spins.", "Band gap (RPBE): 1.06 eV, indirect, from a point near k = (−0.25, 0.35, 0.24) to a point near k = (−0.18, 0.06, 0.38). At their nearest, the two edges' k-points lie 0.26 Å⁻¹ apart. The least direct gap is 1.26 eV, at a point near k = (−0.22, 0.29, 0.23). Here k is in the reciprocal axes of the conventional cell."]}, "run_times": {"this_calculation": ["RPBE single point (15 atoms, 45 k-points, spin-polarised): 11 s on 4 vCPUs (AMD EPYC).", "RPBE single point (15 atoms, 180 k-points): 10 s on 16 vCPUs (Intel Xeon).", "RPBE relaxation (15 atoms, 45 k-points, 5 steps): 8 s on 16 vCPUs (Intel Xeon).", "RPBE single point with band energies (15 atoms, 45 k-points, bands at 171 k-points): 8 s on 16 vCPUs (Intel Xeon).", "RPBE single point with band energies, 2 runs (15 atoms, 45 k-points): 10 s (bands at 60 k-points) and 13 s (bands at 69 k-points) on 4 vCPUs (AMD EPYC).", "Together these used 9.2 vCPU-minutes."]}}